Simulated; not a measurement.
{"formula": "Bi2CuInSe5", "space_group": "Cmc2_1", "property": "band gap", "method": {"name": "HSE06, without phonons or spin–orbit coupling, but for the values that name the coupling", "program": "dft", "known_error": "In our tests on 56 compounds of Tl, Pb or Bi, HSE06 without spin–orbit coupling missed the measured gap by 0.5 eV on average, and was usually too wide."}, "notes": ["The change that spin–orbit coupling makes to the gap is from HSE06 made self-consistent with it.", "In our tests on 16 gaps under 4 eV, HSE06 with the coupling was 0.2 eV narrower than measured on average, and it can be 1 eV narrower in an ionic crystal.", "Coordinates of k are in the reciprocal axes of the conventional cell.", "The remaining notes are on the crystal's structure and ground state.", "The ground state's band edges weren't searched for again with spin–orbit coupling, so its gap with that may be too wide. The ground state's two gaps alone don't show whether spin–orbit coupling has inverted the bands."], "caution": "Some of these results are doubtful; see the notes after them.", "values": {"band_gap_eV": 0.88, "gap_type": "direct", "valence_top_at": "Γ", "conduction_bottom_at": "Γ", "least_direct_gap_eV": 0.88, "band_gap_with_spin_orbit_eV": 0.59, "least_direct_gap_with_spin_orbit_eV": 0.59}, "structure": {"cell": {"a": 3.957, "b": 18.313, "c": 12.565}, "sites": [["Bi", "4a", 0, 0.0985, 0], ["Bi", "4a", 0, 0.106, 0.4041], ["Cu", "4a", 0, 0.4309, 0.1984], ["In", "4a", 0, 0.2224, 0.6492], ["Se", "4a", 0, 0.0398, 0.6006], ["Se", "4a", 0, 0.2843, 0.9881], ["Se", "4a", 0, 0.3111, 0.2813], ["Se", "4a", 0, 0.368, 0.6523], ["Se", "4a", 0, 0.4953, 0.3636]], "relaxed_in": "r²SCAN+rVV10", "starting_structure": "a calculated one from the Alexandria database"}, "ground_state": {"method": "r²SCAN+rVV10", "program": "dft", "energy_above_hull_meV_per_atom": 69, "band_gap_eV": 0.35, "band_gap_with_spin_orbit_eV": 0.15, "magnetic_order": "none"}, "notes_on_the_results": {"notes": ["The valence bands are as high at the zone-boundary point k = (0, 1, 0), to within 0.01 eV.", "In so narrow a gap the coupling may have inverted the bands, which this calculation doesn't check."]}, "run_times": {"this_property": ["HSE06 single point with band energies (18 atoms, 60 k-points, bands at 4 k-points): 86 s on 32 vCPUs (Intel Xeon).", "HSE06 single point with band energies, 2 runs (18 atoms, bands at 5 k-points): 88 s (10 k-points) and 94 s (20 k-points) on 16 vCPUs (Intel Xeon).", "HSE06 single point (18 atoms, 60 k-points): 67 s on 32 vCPUs (Intel Xeon).", "HSE06 single point, 2 runs (18 atoms): 36 s (10 k-points) and 44 s (20 k-points) on 16 vCPUs (Intel Xeon).", "HSE06+SOC single point (18 atoms, 20 k-points): 5.0 min on 32 vCPUs (Intel Xeon).", "HSE06+SOC single point with band energies (18 atoms, 20 k-points, bands at 5 k-points): 12 min on 32 vCPUs (Intel Xeon).", "Together these used 12 vCPU-hours."]}}